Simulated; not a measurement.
{"formula": "KAsO3", "space_group": "P2_12_12_1", "property": "Bader charges", "method": {"name": "r²SCAN, with Bader's analysis of the density", "program": "our DFT code", "known_error": "In our tests on over 100 crystals, our DFT code's and VASP's mean charges of an element differed by 0.01 e in the median, and by about 0.3 e at most, in perchlorates, where our DFT code's match a calculation with all the electrons."}, "notes": ["A Bader charge is not an oxidation state: in a salt it's usually smaller, and in an alloy it also counts how the atoms share the space.", "Our own script averages the atoms' charges, and gives any maximum of the density on a bond between two like atoms of a non-metal or metalloid to those atoms.", "The remaining notes are on the crystal's structure and ground state.", "A real form can lie above another if it is made at high pressure or temperature. DFT can also misrank two forms, as r²SCAN puts rutile above anatase, and hcp Co above bcc.", "The gap in r²SCAN is typically 20 to 30% too narrow, by our tests."], "structure": {"cell": {"a": 4.601, "b": 5.917, "c": 12.908}, "sites": [["K", "4a", 0.2109, 0.1836, 0.141], ["As", "4a", 0.1623, 0.809, 0.922], ["O", "4a", 0.2117, 0.2794, 0.5459], ["O", "4a", 0.2218, 0.0802, 0.9081], ["O", "4a", 0.2314, 0.6216, 0.832]], "relaxed_in": "r²SCAN", "starting_structure": "a calculated one from the Materials Project"}, "values": {"mean_charges_e": {"K": 0.89, "As": 2.76, "O": -1.22}, "mean_basin_volumes_Å3": {"K": 20.9, "As": 8.3, "O": 18.8}}, "ground_state": {"method": "r²SCAN", "program": "our DFT code", "energy_above_hull_meV_per_atom": 10, "magnetic_order": "none"}, "notes_on_the_results": {"notes": ["The basins leave out 3% of the cell, where the density is under 0.001 electrons per bohr³.", "The remaining notes are on the crystal's structure and ground state.", "The crystal lies 10 meV per atom above another structure of this formula, a measured one (COD 4511758) in space group Pbcn."]}, "run_times": {"this_property": ["Our DFT code, r²SCAN single point with Bader charges (20 atoms, 120 k-points): 51 s on 4 vCPUs (AMD EPYC)."]}}